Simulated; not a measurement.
{"formula": "Sr4Rh", "space_group": "Cmce", "property": "plasma frequency and Fermi velocity", "method": {"name": "r²SCAN+rVV10", "program": "The DFT code and BoltzTraP2 26.3.1", "known_error": "In our tests on 28 metals, its plasma frequencies missed the measured ones by 13% in the median and were mostly too high, most of all in the magnets Fe and FeSn, at 1.7 and 2.6 times the measured."}, "notes": ["BoltzTraP2 interpolated the bands from 625 irreducible k-points. The sums over the Fermi surface are at 300 K, without spin–orbit coupling. The plasma frequency is Drude's, unscreened. All electrons are taken to have one mean free path λ, which isn't calculated. Correlations that make electrons heavier are left out."], "values": {"plasma_frequency_eV": 2.56, "rms_fermi_velocity_1e5_m_per_s": 3.99, "resistivity_times_mean_free_path_1e-16_ohm_m2": 30.8, "lowest_plasma_frequency_eV": 2.48, "highest_plasma_frequency_eV": 2.65, "resistivity_times_mean_free_path_along_best_axis_1e-16_ohm_m2": 29.5, "resistivity_times_mean_free_path_along_worst_axis_1e-16_ohm_m2": 33.2}, "structure": {"cell": {"a": 8.451, "b": 14.767, "c": 7.029}, "sites": [["Sr", "8e", 0.25, 0.0773, 0.25], ["Sr", "8f", 0, 0.163, 0.7761], ["Rh", "4a", 0, 0, 0]], "relaxed_in": "r²SCAN+rVV10", "starting_structure": "a calculated one from the Open Quantum Materials Database"}, "ground_state": {"method": "r²SCAN+rVV10", "program": "dft", "energy_above_hull_meV_per_atom": 6, "magnetic_order": "none"}, "notes_on_the_results": {"notes": ["The plasma frequency is 2.65 eV along b, 2.55 along c and 2.48 along a, with a root mean square of 2.56. On their own k-mesh, these sums have 0.69 states per eV and atom at the Fermi level.", "The resistivity times λ is 29.5 × 10⁻¹⁶ Ω m² along b, 30.0 along c and 33.2 along a, with a harmonic mean of 30.8."]}, "run_times": {"this_property": ["r²SCAN+rVV10 single point with band energies, 7 runs (10 atoms, 120 k-points): from 10 s (bands at 42 k-points) to 33 s (bands at 320 k-points) on 16 vCPUs (AMD EPYC), summing to 2.6 min.", "BoltzTraP2, band interpolation and Boltzmann transport, 4 runs (10 atoms, 7 bands): from 3 s (42 irreducible k-points) to 5 s (625 irreducible k-points) on 4 vCPUs (AMD EPYC), summing to 14 s.", "Together these used 43 vCPU-minutes."]}}